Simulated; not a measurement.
{"formula": "AgCuAl2Se4", "space_group": "I-42m", "property": "piezoelectric response", "method": {"name": "r²SCAN, from the Berry phases and stresses of strained cells, the Born charges and the vibrations at Γ, at 0 K", "program": "dft", "known_error": "In our tests of r²SCAN on three crystals like wurtzite, d₃₃ was 2 to 20% from the measured one, and a soft crystal's coefficients, or those whose electrons' and atoms' parts largely cancel, can be much further off."}, "notes": ["The coefficients are the independent ones of one domain, in Voigt's notation, with x along a and y in the plane of a and b. e is for a held strain, and d for a free crystal.", "The remaining notes are on the crystal's structure and ground state.", "r²SCAN puts Cu's and Ag's filled d levels too high, so such a compound's gap is typically 0.6 to 1.1 eV too narrow, and can close."], "caution": "Some of these results are doubtful; see the notes after them.", "values": {"largest_longitudinal_e_C_per_m2": 0.06, "largest_longitudinal_d_pC_per_N": 0.9, "largest_shear_d_pC_per_N": 2.4, "size_of_hydrostatic_d_pC_per_N": 0.0, "largest_longitudinal_g_mV_m_per_N": 11.9, "largest_thickness_coupling_k2_percent": 0.0, "largest_shear_thickness_coupling_k2_percent": 0.1, "largest_clamped_film_e31f_C_per_m2": 0.09, "largest_harvesting_figure_GPa": 0.1, "e_C_per_m2": {"e14": -0.04, "e36": -0.09}, "d_pC_per_N": {"d14": -1.2, "d36": -2.4}, "elastic_constants_GPa": {"C11": 86.8, "C12": 59.8, "C13": 55.0, "C33": 86.3, "C44": 29.0, "C66": 36.4}}, "structure": {"cell": {"a": 5.595, "c": 11.775}, "sites": [["Ag", "2a", 0, 0, 0], ["Cu", "2b", 0, 0, 0.5], ["Al", "4d", 0, 0.5, 0.25], ["Se", "8i", 0.2346, 0.2346, 0.368]], "relaxed_in": "r²SCAN", "starting_structure": "a calculated one from the Alexandria database"}, "ground_state": {"method": "r²SCAN", "program": "dft", "energy_above_hull_meV_per_atom": 34, "magnetic_order": "none"}, "notes_on_the_results": {"notes": ["The longitudinal e is largest in size along (x, y, z) = (0.58, 0.58, 0.58), at −0.06 C/m². Of that, +0.69 comes from the electrons with the atoms held, and −0.75 from the atoms' shifts, to which the vibration at 315 cm⁻¹ (74% Al and 26% Se, by kinetic energy) gives −0.40.", "A plate's most nearly longitudinal thickness vibration has a coupling k² of under 0.1%, however the plate is cut. A shear thickness vibration's k² is up to 0.1%, with the normal along (x, y, z) = (0.68, 0.00, 0.73). Its motion is along (x, y, z) = (0.00, 1.00, 0.00), with an e of 0.06 C/m² in size and a stiffness at zero field of 32.4 GPa. The static permittivity along that normal is 8.6.", "In a film that its substrate holds in the plane, the transverse coefficient e₃₁,f, which is the charge on its faces for a stretch in the plane, is up to 0.09 C/m² in size, with the film's normal along c. With that normal, e₃₁,f is −0.09 C/m² for a stretch along (x, y, z) = (0.71, 0.71, 0.00), against +0.09 for one across that. Of the −0.09, +0.52 comes from the electrons with the atoms held, and −0.61 from the atoms' shifts. The harvesting figure e₃₁,f²/ε is up to 0.1 GPa, with the normal along c, where the film's relative permittivity is 8.3.", "In size, the largest longitudinal d is 0.9 pC/N, along (x, y, z) = (0.58, 0.58, 0.58). The largest voltage coefficient g of a plate with electrodes on its faces, which is d over the free crystal's permittivity, both along its normal, is 11.9 mV m/N, along (x, y, z) = (0.57, 0.57, 0.59). The largest shear coefficient of any cut is 2.4 pC/N in size, with the field along c, and the shear in the plane normal to the field. The crystal isn't polar, so an equal pressure on all sides gives no polarisation.", "No total e here reaches 0.1 C/m², and two programs' values can differ by 0.02 C/m², so e and the figures that follow from it are rough."]}, "run_times": {"this_property": ["r²SCAN DFPT Γ-point phonons, permittivity and Born charges with their ground state (8 atoms, 147 k-points, 8×8×8 k-mesh for the density and further k-points of its own for the field's response): 3.2 min on 4 vCPUs (Intel Xeon 6975P-C).", "r²SCAN single point with Berry-phase polarisation, 5 runs (8 atoms, 6×6×6 k-mesh): 32 to 72 s each on 4 vCPUs (AMD EPYC), summing to 4.0 min.", "Together these used 29 vCPU-minutes."]}}